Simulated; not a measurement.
{"formula": "K2FeCl2F2", "space_group": "C2/m", "property": "Bader charges", "method": {"name": "r²SCAN+U (U = 2.5 eV on Fe), with Bader's analysis of the density", "program": "our DFT code", "known_error": "In our tests on over 100 crystals, our DFT code's and VASP's mean charges of an element differed by 0.01 e in the median, and by about 0.3 e at most, in perchlorates, where our DFT code's match a calculation with all the electrons."}, "notes": ["A Bader charge is not an oxidation state: in a salt it's usually smaller, and in an alloy it also counts how the atoms share the space.", "Our own script averages the atoms' charges, and gives any maximum of the density on a bond between two like atoms of a non-metal or metalloid to those atoms.", "The remaining notes are on the crystal's structure and ground state.", "In our tests on five chlorides and bromides, the gap in r²SCAN with a U was up to 1.5 eV too narrow. We have tested no fluoride, whose gap may be several eV too narrow.", "r²SCAN+U can choose the wrong magnetic order, or give one to a crystal that really has none."], "caution": "The crystal's structure or ground state is in some doubt; see the notes after the results.", "structure": {"cell": {"a": 12.4, "b": 3.874, "c": 7.106, "beta": 120.91}, "sites": [["K", "4i", 0.18, 0, 0.7128], ["Fe", "2a", 0, 0, 0], ["Cl", "4i", 0.4507, 0, 0.7152], ["F", "4i", 0.1722, 0, 0.0742]], "relaxed_in": "r²SCAN+U (U = 2.5 eV on Fe)", "starting_structure": "a calculated one from the Alexandria database"}, "values": {"mean_charges_e": {"K": 0.88, "Fe": 1.46, "Cl": -0.79, "F": -0.82}, "mean_basin_volumes_Å3": {"K": 20.1, "Fe": 11.0, "Cl": 32.0, "F": 15.7}}, "ground_state": {"method": "r²SCAN+U", "program": "our DFT code", "energy_above_hull_meV_per_atom": 0, "magnetic_order": "ferromagnetic", "kind_of_order_is_decided_in_this_method": false}, "notes_on_the_results": {"notes": ["The remaining notes are on the crystal's structure and ground state.", "The magnetic order is undecided, since the lowest states are too close to rank with confidence.", "The gap depends on the order: in r²SCAN+U and on the same k-points, another state, with opposed spins and no net moment, has a gap that is 0.09 eV wider."]}, "run_times": {"this_property": ["Our DFT code, r²SCAN+U single point with Bader charges (7 atoms, 300 k-points, spin-polarised): 18 s on 16 vCPUs (Intel Xeon)."]}}